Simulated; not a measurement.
{"reaction": "TeH(NEtMe) → TeH2 + MeN=CHMe", "what": "β-Hydride elimination from NEtMe in (ethylmethylamido)hydridotellurium, in the gas", "ligands": {"NEtMe": "ethylmethylamido"}, "about": "Each species is calculated as one uncharged molecule in vacuum, in its lowest form found, whatever its form in a real solid, liquid or vapour. Molecules are chosen to fill series, and some have never been made.", "series": ["β-Hydride elimination from NEtMe in MH(NEtMe), in the gas", "β-Hydride elimination from X in TeHX, in the gas"], "method": {"program": "The DFT code, in Gaussian basis sets, with all electrons and scalar relativity (X2C).", "structures": "Shapes, conformers and spins were searched with the learned potential OrbMol-v2. The lowest few of each spin were then relaxed in PBE0-D3(BJ), which also gave the harmonic vibrations. That used x2c-TZVPPall on C and H, and the energies' basis on other atoms.", "energies": "Single points on those structures, each with a search for lower electronic states, in x2c-TZVPPall (quadruple zeta from K on) with added diffuse functions, and with no counterpoise correction. Open shells are unrestricted, and so is a singlet where that lowers it. Each species has the spin that is lowest in ωB97M-V, which is the main method. ωB97M(2) is a double hybrid.", "CCSD(T)": "On restricted Hartree–Fock orbitals, in x2c-TZVPPall, plus MP2's change on going to x2c-QZVPPall with added diffuse functions. Hf to Hg instead have cc-pwCVTZ-PP and cc-pwCVQZ-PP, with core potentials. The valence is correlated, with any shells just under it, and the rest is frozen. It isn't extrapolated to a complete basis.", "thermal_terms": "An ideal gas at 1 bar, of rigid rotors with PBE0-D3(BJ)'s unscaled harmonic vibrations. The entropy of modes under about 100 cm⁻¹ is damped by Grimme's formula. Only one conformer counts, so entropies and free energies of floppy molecules are rough. All the methods share these terms, and the spin–orbit shift.", "charges_and_bond_orders": "Intrinsic charges and spin populations come from the DFT code's own form of intrinsic atomic orbitals, and bond orders are Wiberg–Mayer indices in similar orbitals.", "spin_orbit_coupling": "Its shift is that of self-consistent two-component PBE0, in a triple-zeta basis with spin–orbit core potentials on heavy atoms. A light degenerate radical has its first-order lowering instead, and a free F, Cl or Br atom has its hydride's shift plus that lowering (an atom's from the DFT code's built-in PBE atom)."}, "check_against_measurements": "This kind of step is unchecked, as the check had no such case. On 16 measured enthalpies of reductive elimination (of H2, CH4, SiH4 or a halogen, mostly from groups 13 and 14), ωB97M-V is off by a mean of 11 kJ/mol (3.7%), and passes the marks that were set beforehand.", "check_of_the_search": "Of 139 random reactions that were searched again, with 2.5 times the effort and other random starts, 0 of 263 species and 2 of 32 saddles came out over 4 kJ/mol lower. The largest fall in a barrier was 41 kJ/mol (13%). The reaction enthalpies moved by a mean of 0.1 kJ/mol (0.04%). That leaves out 1 whose repeat hadn't ended.", "products_less_reactants": {"enthalpy_at_298_K_kJ_per_mol": {"ωB97M-V": 20.3, "PBE0-D3(BJ)": 28.3, "r²SCAN-D4": 19.4, "ωB97M(2)": 24.3, "CCSD(T)": 21.8}, "agreement": "The 5 values agree on its sign. They span 9 kJ/mol, or 44% of ωB97M-V's.", "its_parts_kJ_per_mol": {"ωB97M-V electronic energy": 37.9, "spin–orbit shift": 0.5, "PBE0-D3(BJ) zero-point energy": -22.5, "heating to 298 K": 4.4}, "PBE0-D3(BJ)_entropy_at_298_K_J_per_mol_K": 157, "ωB97M-V_Gibbs_energy_at_1_bar_kJ_per_mol": {"298 K": -26, "500 K": -59, "700 K": -90}, "D3(BJ)_dispersion's_part_of_PBE0's_value_kJ_per_mol": 13.4}, "barrier": {"path": "One step, in the reactant's spin, in which a hydrogen moves from the ligand's β carbon to the centre, through a four-membered ring. No other mechanism was searched, and one may be faster.", "no_result": "The learned potential OrbMol-v2 found a saddle point, but neither PBE0-D3(BJ) nor ωB97M-V gave one from it that joins these reactants and products. That doesn't show that there is none."}, "species": [{"species": "TeH(NEtMe)", "name": "(ethylmethylamido)hydridotellurium", "formula": "C3H9NTe", "spin": "singlet", "starts_relaxed": {"by the learned potential": 32, "by DFT, until clearly higher": 2}, "in_PBE0-D3(BJ)": {"bonds_to_the_centre": [{"ligand": "H", "count": 1, "distances_Å": {"Te–H": 1.679}, "bond_order": 0.94, "relaxed_force_constant_N_per_m": 244, "ligand's_intrinsic_charge_e": -0.06}, {"ligand": "NEtMe", "count": 1, "distances_Å": {"Te–N": 2.022}, "bond_order": 0.92, "relaxed_force_constant_N_per_m": 245, "ligand's_intrinsic_charge_e": -0.25}], "angles_degrees": {"H–Te–N": [97]}, "centre's_charge_e": {"intrinsic": 0.31, "Bader": 0.66}, "dipole_moment_D": 1.01, "highest_filled_level_eV": -6.22, "orbital_gap_eV": 5.25, "zero_point_energy_kJ_per_mol": 306.5, "entropy_at_298_K_J_per_mol_K": 366, "strongest_harmonic_infrared_bands_[cm⁻¹,km/mol]": [[2041, 85], [2952, 51], [2966, 81], [3052, 60], [3132, 52]], "atoms_Å": "Te 0.000 0.000 0.000; H -0.039 -1.648 -0.320; C -2.254 1.120 -2.291; C -1.017 0.392 -2.764; N 0.150 0.613 -1.921; C 1.368 0.170 -2.571; H -2.588 0.750 -1.320; H -3.068 0.977 -3.004; H -2.057 2.190 -2.199; H -0.744 0.765 -3.758; H -1.231 -0.683 -2.886; H 1.376 -0.909 -2.791; H 1.480 0.706 -3.520; H 2.231 0.395 -1.945"}}, {"species": "TeH2", "name": "tellurium dihydride", "formula": "H2Te", "spin": "singlet", "starts_relaxed": {"by the learned potential": 8, "by DFT, until clearly higher": 3}, "in_PBE0-D3(BJ)": {"bonds_to_the_centre": [{"ligand": "H", "count": 2, "distances_Å": {"Te–H": 1.656}, "bond_order": 1.0, "relaxed_force_constant_N_per_m": 276, "ligand's_intrinsic_charge_e": -0.01}], "angles_degrees": {"H–Te–H": [90]}, "centre's_charge_e": {"intrinsic": 0.01, "Bader": 0.42}, "dipole_moment_D": 0.21, "highest_filled_level_eV": -6.61, "orbital_gap_eV": 5.82, "zero_point_energy_kJ_per_mol": 31.2, "entropy_at_298_K_J_per_mol_K": 228, "strongest_harmonic_infrared_bands_[cm⁻¹,km/mol]": [[885, 11], [2166, 65]], "atoms_Å": "Te 0.000 0.000 0.000; H -1.625 -0.121 -0.298; H 0.257 -1.462 -0.734"}}, {"species": "MeN=CHMe", "name": "N-methylethanimine", "formula": "C3H7N", "smiles": "CC=NC", "spin": "singlet"}], "run_times": ["search over shapes, conformers and spins, with the learned potential OrbMol-v2, 3 runs (3 to 14 atoms): 14 to 50 s each on 4 vCPUs (AMD EPYC).", "PBE0-D3(BJ) relaxations and vibrations, in the DFT code, 3 runs (3 to 14 atoms): 15 to 151 s each on 4 vCPUs (AMD EPYC).", "single points in four functionals, with PBE0's charges and bond orders, in the DFT code, 3 runs (3 to 14 atoms): 13 to 143 s each on 4 vCPUs (AMD EPYC).", "PBE0 single points without and with spin–orbit coupling, in the DFT code, 3 runs (3 to 14 atoms): 3 to 13 s each on 4 vCPUs (AMD EPYC).", "CCSD(T) in a triple-zeta basis, and MP2 in a quadruple-zeta one, in the DFT code (14 atoms): 67 s on 16 vCPUs (AMD EPYC).", "CCSD(T) in a triple-zeta basis, and MP2 in a quadruple-zeta one, in the DFT code (3 atoms): 4 s on 4 vCPUs (AMD EPYC).", "CCSD(T) in a triple-zeta basis, and MP2 in a quadruple-zeta one, in the DFT code (11 atoms): 12 s on 8 vCPUs (AMD EPYC).", "search for the saddle point, with the learned potential OrbMol-v2 (14 atoms): 228 s on 4 vCPUs (AMD EPYC).", "PBE0-D3(BJ) saddle search and vibrations, in the DFT code (14 atoms): 599 s on 4 vCPUs (AMD EPYC).", "ωB97M-V saddle search, relaxations and vibrations, in the DFT code (14 atoms): 1,164 s on 8 vCPUs (AMD EPYC)."]}